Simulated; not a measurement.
{"formula": "C6H12N2O4Pd", "space_group": "P-1", "property": "band gap", "method": {"name": "HSE06, without phonons or spin–orbit coupling, but for the values that name the coupling", "program": "dft", "known_error": "In our tests on crystals of molecules or rare-gas atoms, HSE06's gap was 2 to 4.6 eV narrower than our G₀W₀'s and 3.8 narrower than one measured band gap, though 0.3 above one edge of absorption."}, "notes": ["If this gap lies between the filled and the empty d levels of Pd, excitations within that shell can absorb light far below it.", "HSE06's band edges were sought on its k-mesh, at points where the ground state's bands lie at or near their edges, and where its own levels pointed to a narrower gap. So a place that symmetry doesn't fix is usually taken from those bands, and is only rough.", "Coordinates of k are in the reciprocal axes of the conventional cell."], "values": {"band_gap_eV": 4.86, "gap_type": "direct", "valence_top_at": "near k = (−0.48, 0.08, 0.04)", "conduction_bottom_at": "near k = (−0.48, 0.08, 0.04)", "least_direct_gap_eV": 4.86, "band_gap_with_spin_orbit_eV": 4.81}, "structure": {"cell": {"a": 4.354, "b": 8.854, "c": 11.336, "alpha": 107.71, "beta": 90.71, "gamma": 95.78}, "sites": [["N", "2i", 0.0521, 0.3498, 0.3468], ["N", "2i", 0.0589, 0.3588, 0.0851], ["H", "2i", 0.0827, 0.6365, 0.9865], ["H", "2i", 0.0916, 0.6481, 0.5816], ["H", "2i", 0.1322, 0.876, 0.9527], ["H", "2i", 0.1364, 0.886, 0.7365], ["H", "2i", 0.11, 0.1794, 0.6682], ["H", "2i", 0.2133, 0.1361, 0.3501], ["H", "2i", 0.2205, 0.1486, 0.9766], ["H", "2i", 0.2599, 0.4122, 0.3844], ["H", "2i", 0.2669, 0.4224, 0.0813], ["H", "2i", 0.3308, 0.0358, 0.1385], ["H", "2i", 0.4485, 0.077, 0.6432], ["H", "2i", 0.4906, 0.2377, 0.1899], ["Pd", "2i", 0.1416, 0.529, 0.7558], ["C", "2i", 0.0929, 0.181, 0.2847], ["C", "2i", 0.0985, 0.1892, 0.0625], ["C", "2i", 0.2722, 0.1585, 0.1681], ["C", "2i", 0.3633, 0.1934, 0.6731], ["C", "2i", 0.4714, 0.283, 0.8063], ["C", "2i", 0.4711, 0.2877, 0.5864], ["O", "2i", 0.3512, 0.7665, 0.4961], ["O", "2i", 0.3453, 0.7716, 0.1376], ["O", "2i", 0.3649, 0.4177, 0.8578], ["O", "2i", 0.3693, 0.4246, 0.6027]], "relaxed_in": "r²SCAN+rVV10", "starting_structure": "a measured one from the Crystallography Open Database"}, "ground_state": {"method": "r²SCAN+rVV10", "program": "dft", "energy_above_hull_meV_per_atom": 128, "band_gap_eV": 3.3, "magnetic_order": "none"}, "notes_on_the_results": {"notes": ["The valence bands are as high at the zone-boundary point k = (0.5, 0, −0.5), to within 0.01 eV.", "The gap with spin–orbit coupling is HSE06's, less the 0.05 eV that the coupling takes from the gap in r²SCAN on this structure."]}, "run_times": {"this_property": ["HSE06 single point with band energies (50 atoms, 20 k-points, bands at 7 k-points): 1.9 min on 16 vCPUs (Intel Xeon).", "r²SCAN single point, 2 runs (50 atoms): 7 s (30 k-points) and 20 s (108 k-points) on 16 vCPUs.", "r²SCAN single point with band energies, 3 runs (50 atoms, 30 k-points): from 9 s (bands at 15 k-points) to 30 s (bands at 106 k-points) on 16 vCPUs, summing to 49 s.", "r²SCAN+SOC single point with band energies (50 atoms, 30 k-points, with a search for the band edges over many further k-points): 20 s on 16 vCPUs (AMD EPYC).", "Together these used 56 vCPU-minutes.", "Of these, the runs added for a study of the band edges with spin–orbit coupling (methods run: r²SCAN, r²SCAN+SOC) used 26 vCPU-minutes.", "A calculation may also rest on runs that weren't added for it."]}}